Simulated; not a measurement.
{"material": "amorphous W₆₅Mo₃₅", "family": "amorphous metals", "design": {"base": "W", "second": "Mo", "second_percent": 35, "third": null, "third_percent": 0, "fourth": null, "fourth_percent": 0}, "nominal_atomic_percent": {"Mo": 35.0, "W": 65.0}, "method": "One cell of this glass, which learned potentials quenched from the melt and DFT then relaxed. One cell's values scatter about the glass's. So fast a quench leaves more disorder than a real glass has, and the composition may really crystallise or unmix. VASP then calculated the cells in r²SCAN at one k-point, without spin. A cell counts as relaxed if no force is over 0.15 eV/Å. For the moduli, our DFT code relaxed the atoms of this cell further, to a tolerance of 0.01 eV/Å, in r²SCAN at one k-point, at VASP's volume and with spin treated as in VASP. No atom moved by more than 0.03 Å. Our DFT code then relaxed the atoms again under each of six strains, at ±1%. A cell gives no moduli if an atom then moves by over 0.15 Å. One k-point is coarse for a metal, so a finer mesh could move the moduli either way. The moduli are Voigt's averages, an upper bound. Neighbours are counted within the mean of their solid-angle shells, and their means are over the atoms. The mean bond length averages each kind of bond's median. The formation energy is from the elements' crystals and molecules, whose runs had their own cutoff and k-meshes, with no correction.", "check_against_measurements": {"summary": "Against measurements on amorphous metals, this method's mean error, and its root-mean-square error in a change, were: density 3% high and 9% (31 cases); Young's modulus 9% low and 17% (58 cases, and 2 with no value). Over amorphous materials of all sorts, they were 1% high and 2% for 50 bond lengths, and 1% high and 13% for 53 coordination numbers. No formation energy or thermal conductivity was compared. Magnetisations were compared almost only for alloys rich in Fe, Co and Ni. The spins start parallel, so a dilute alloy can keep a moment here and really be no ferromagnet, as Co₄₅Y₅₅ did, with 0.12 T. Moduli for which DFT relaxed the atoms under strain, as here, weren't compared with measurements. In those that were, a learned potential proposed how the atoms shift, which relaxes them less fully, and so gives stiffer values. So this record's method is probably further below measured moduli, on average, than that comparison shows.", "properties": {"density": {"bar": "missed, with an error in a change of 9%, against a bar of 5.5% and 80% for predicting no change", "least_change_taken_as_resolved": "10%"}, "Young's modulus": {"bar": "unchecked", "least_change_taken_as_resolved": "22%"}}}, "atoms_in_the_cell": {"Mo": 35, "W": 65}, "density_g_per_cm3": 15.556, "youngs_modulus_gpa": 175.687, "mean_coordination": 12.94, "mean_bond_length_angstrom": 2.894, "formation_energy_ev_per_atom": 0.382, "bulk_modulus_gpa": 269.576, "shear_modulus_gpa": 63.134, "failures": [], "structure_from_the_learned_potential": {"cubic_cell_side_angstrom": 11.78, "positions_angstrom": {"Mo": [[10.928, 0.005, 0.099], [0.209, 4.553, 0.789], [9.211, 3.367, 9.415], [10.744, 9.439, 10.888], [0.471, 10.278, 8.948], [6.81, 5.705, 10.04], [4.489, 5.162, 3.507], [4.972, 6.3, 8.063], [6.527, 3.17, 10.924], [9.467, 9.182, 8.569], [9.986, 4.957, 7.366], [2.316, 9.573, 2.198], [10.408, 6.716, 2.197], [7.306, 4.119, 7.969], [7.058, 8.436, 9.309], [8.02, 5.239, 2.815], [7.252, 9.749, 3.356], [6.269, 0.387, 0.472], [3.728, 0.384, 1.559], [0.034, 0.636, 7.013], [2.666, 1.806, 7.933], [7.052, 1.419, 9.214], [9.133, 9.135, 1.343], [0.247, 3.017, 7.993], [10.022, 9.304, 4.13], [0.65, 10.611, 4.513], [10.231, 4.048, 3.01], [5.55, 7.656, 5.104], [10.031, 0.477, 9.105], [11.647, 9.416, 1.728], [8.117, 4.606, 5.435], [3.268, 11.534, 4.06], [4.135, 7.347, 0.766], [1.535, 1.445, 5.194], [10.469, 1.96, 1.621]], "W": [[8.699, 1.572, 11.374], [2.618, 11.046, 6.788], [4.808, 3.217, 8.429], [10.408, 6.065, 4.656], [1.732, 8.643, 11.053], [2.559, 4.989, 8.218], [8.574, 11.745, 2.056], [1.143, 0.909, 9.749], [1.229, 5.37, 3.711], [2.852, 4.763, 1.375], [8.345, 10.747, 10.652], [3.314, 2.498, 3.28], [8.178, 7.389, 4.264], [8.004, 7.013, 0.169], [7.515, 11.179, 7.76], [7.595, 2.693, 1.672], [0.457, 9.085, 6.619], [2.072, 6.186, 10.666], [5.5, 10.821, 5.446], [3.352, 7.311, 3.214], [4.745, 2.793, 1.152], [5.767, 10.7, 9.843], [10.071, 10.688, 6.526], [0.669, 7.885, 4.197], [11.021, 6.962, 11.536], [10.62, 0.757, 4.301], [4.824, 9.75, 2.753], [6.705, 1.925, 6.261], [7.724, 9.181, 6.148], [6.663, 9.38, 0.422], [4.504, 7.994, 10.075], [0.024, 7.414, 8.873], [4.112, 10.099, 0.044], [4.398, 4.89, 10.707], [4.922, 0.371, 7.813], [3.144, 10.606, 9.337], [3.073, 6.583, 5.87], [0.609, 5.898, 6.636], [9.982, 7.629, 6.591], [1.68, 2.007, 0.642], [4.244, 1.764, 5.679], [11.188, 3.396, 5.484], [4.115, 1.224, 10.559], [2.386, 3.888, 5.734], [6.258, 7.402, 2.375], [3.104, 9.133, 5.129], [5.029, 9.09, 7.429], [11.215, 2.617, 10.814], [9.248, 1.872, 6.884], [9.242, 4.557, 0.164], [7.41, 6.734, 7.141], [6.089, 5.065, 1.038], [1.662, 11.099, 11.736], [6.098, 3.338, 3.804], [11.565, 4.956, 9.723], [0.78, 2.954, 3.087], [5.964, 0.749, 3.346], [1.303, 7.06, 1.48], [5.227, 4.611, 6.125], [2.184, 3.44, 10.369], [8.121, 11.619, 4.966], [8.571, 2.3, 4.106], [9.193, 6.468, 9.422], [1.013, 0.345, 2.498], [2.512, 8.153, 8.165]]}}, "structure_relaxed_by_dft": {"cubic_cell_side_angstrom": 11.778, "positions_angstrom": {"Mo": [[10.923, 0.018, 0.034], [0.183, 4.568, 0.798], [9.2, 3.36, 9.402], [10.763, 9.4, 10.859], [0.483, 10.26, 8.894], [6.79, 5.614, 10.041], [4.504, 5.186, 3.513], [4.947, 6.296, 8.087], [6.543, 3.077, 10.88], [9.471, 9.261, 8.542], [9.953, 4.961, 7.379], [2.28, 9.56, 2.206], [10.373, 6.765, 2.236], [7.298, 4.139, 7.935], [7.146, 8.416, 9.318], [7.98, 5.224, 2.804], [7.297, 9.852, 3.211], [6.373, 0.187, 0.718], [3.713, 0.424, 1.532], [0.06, 0.736, 7.032], [2.646, 1.947, 7.944], [7.08, 1.386, 9.19], [9.071, 9.252, 1.214], [0.199, 3.073, 7.997], [10.034, 9.331, 4.106], [0.716, 10.631, 4.557], [10.22, 4.094, 3.006], [5.57, 7.432, 5.133], [10.067, 0.488, 9.023], [11.538, 9.505, 1.853], [8.011, 4.674, 5.373], [3.284, 11.569, 4.032], [4.07, 7.311, 0.781], [1.57, 1.46, 5.188], [10.488, 2.015, 1.572]], "W": [[8.723, 1.518, 11.339], [2.622, 11.118, 6.802], [4.822, 3.183, 8.446], [10.366, 6.07, 4.693], [1.702, 8.632, 11.055], [2.495, 5.08, 8.233], [8.88, 0.044, 2.257], [1.209, 0.855, 9.696], [1.243, 5.35, 3.751], [2.806, 4.701, 1.379], [8.364, 10.703, 10.603], [3.368, 2.578, 3.312], [8.088, 7.454, 4.212], [8.059, 6.957, 0.203], [7.546, 11.176, 7.744], [7.594, 2.667, 1.635], [0.479, 9.054, 6.619], [2.025, 6.175, 10.71], [5.527, 10.791, 5.43], [3.348, 7.311, 3.213], [4.793, 2.753, 1.147], [5.751, 10.702, 9.894], [10.159, 10.703, 6.452], [0.679, 7.868, 4.199], [10.985, 6.936, 11.569], [10.657, 0.793, 4.34], [4.779, 9.748, 2.746], [6.733, 1.894, 6.265], [7.7, 9.203, 6.103], [6.551, 9.196, 0.319], [4.484, 7.996, 10.065], [0.019, 7.398, 8.833], [4.064, 10.065, 0.072], [4.38, 4.842, 10.716], [4.922, 0.338, 7.831], [3.164, 10.575, 9.342], [3.059, 6.6, 5.877], [0.556, 5.913, 6.636], [9.937, 7.679, 6.59], [1.707, 1.984, 0.632], [4.303, 1.703, 5.692], [11.198, 3.447, 5.451], [4.166, 1.178, 10.579], [2.4, 3.894, 5.792], [6.213, 7.41, 2.315], [3.131, 9.16, 5.176], [5.057, 9.154, 7.438], [11.25, 2.613, 10.758], [9.26, 1.912, 6.861], [9.185, 4.501, 0.164], [7.392, 6.75, 7.148], [6.06, 5.045, 1.039], [1.625, 11.086, 11.726], [6.053, 3.3, 3.831], [11.528, 4.978, 9.738], [0.805, 2.938, 3.072], [6.025, 0.702, 3.324], [1.252, 7.063, 1.517], [5.203, 4.577, 6.133], [2.162, 3.436, 10.365], [8.171, 11.632, 5.018], [8.567, 2.325, 4.088], [9.165, 6.496, 9.467], [0.948, 0.325, 2.495], [2.537, 8.188, 8.18]]}}, "run_times": ["tight r²SCAN relaxation in our DFT code, 6 runs (100 atoms): 30 to 112 s each on 16 vCPUs (AMD EPYC, Intel Xeon).", "r²SCAN relaxations in our DFT code at a strain of each sign, 24 runs (100 atoms): 60 to 240 s each on 16 vCPUs (AMD EPYC, Intel Xeon)."]}